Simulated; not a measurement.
{"formula": "Y3Rh4P4", "space_group": "Immm", "property": "relaxed structure and formation energy", "method": {"name": "r²SCAN", "program": "dft", "known_error": "On compounds other than oxides and halides in our tests, it missed measured formation enthalpies by 0.06 eV per atom and volumes by 1.6% on average. Its competing phases and elements may have used any of our builds. Put on one zero, their energies agreed within 0.13 meV per atom in nine of ten, but about one magnetic run in fifty ended in another state."}, "notes": ["A learned potential took the relaxation's first steps, and DFT finished it. No distortion of lower symmetry was looked for, except any that an order of spins or orbitals brings, so the crystal may be unstable against one.", "The hull is built from a list of measured and predicted phases of these elements, in the same method. Most of those were relaxed by a learned potential and then loosely by DFT, which in a few left the potential's cell as it was.", "In our tests the cohesive energies of 22 transition metals missed by 0.4 eV per atom on average, and a compound carries its elements' errors in proportion.", "The states at the Fermi level are averaged over about 0.1 eV.", "A label such as Y1 counts that element's sites, in the structure's order.", "The formation energy is relative to hcp Y (ferromagnetic in r²SCAN, unlike the real metal; the moments lower that metal by about 40 meV per Y atom), fcc Rh and black P (measured enthalpies usually start from red P or else from white P, which lies higher).", "Our list of phases has no other structure of this formula, so none was compared."], "values": {"formation_energy_eV_per_atom": -1.29, "energy_above_hull_meV_per_atom": 75, "cohesive_energy_eV_per_atom": 5.62, "band_gap_eV": 0.0, "states_at_fermi_level_per_eV_per_atom": 0.37, "unenhanced_sommerfeld_coefficient_mJ_per_K2_per_mol_of_atoms": 0.87, "density_g_per_cm3": 7.37, "volume_Å3_per_atom": 16.44, "magnetic_order": "none", "dimensions_of_bonding": 3, "is_polar": false, "nearest_neighbours_Å": {"Rh–P": 2.41, "Y–P": 2.83}, "neighbours": {"Y1": "6 P (4 at 2.83 and 2 at 2.90 Å) and 8 Rh at 3.36 Å [YP₆ octahedron]", "Y2": "6 P (2 at 2.88 and 4 at 2.93 Å), 6 Rh (4 at 2.95 and 2 at 3.01 Å) and 1 Y at 3.20 Å [distorted YP₆ trigonal prism; 2 more P at 3.70 Å]", "Rh": "4 P (1 at 2.41, 1 at 2.48 and 2 at 2.49 Å), 3 Rh (1 at 2.80 and 2 at 2.85 Å) and 5 Y (2 at 2.95, 1 at 3.01 and 2 at 3.36 Å) [RhP₄ tetrahedron, angles 105 to 111°]", "P1": "2 Rh at 2.41 Å (150° apart) and 6 Y (2 at 2.83 and 4 at 2.93 Å)", "P2": "6 Rh (2 at 2.48 and 4 at 2.49 Å) and 3 Y (2 at 2.88 and 1 at 2.90 Å)"}, "lowest_mixture_of_other_formulas": [{"formula": "YRh3P2", "space_group": "Pmmn", "share_of_atoms": 0.545, "formation_energy_eV_per_atom": -1.174, "structure_is_by_analogy": true}, {"formula": "YP", "space_group": "Fm-3m", "share_of_atoms": 0.273, "formation_energy_eV_per_atom": -1.872, "structure_is_from": "the Materials Project"}, {"formula": "YRh2P", "space_group": "Cmcm", "share_of_atoms": 0.182, "formation_energy_eV_per_atom": -1.176, "structure_is_by_analogy": true}], "energy_above_that_mixture_meV_per_atom": 75}, "structure": {"cell": {"a": 3.957, "b": 6.93, "c": 13.188}, "sites": [["Y", "2a", 0, 0, 0], ["Y", "4j", 0.5, 0, 0.3785], ["Rh", "8l", 0, 0.2983, 0.3233], ["P", "4h", 0, 0.2086, 0.5], ["P", "4i", 0, 0, 0.2199]], "relaxed_in": "r²SCAN", "before_relaxation": {"source": "a calculated one from the Alexandria database", "space_group": "Immm", "cell": {"a": 3.97, "b": 6.974, "c": 13.251}, "sites": [["Y", "2a", 0, 0, 0], ["Y", "4j", 0.5, 0, 0.3789], ["Rh", "8l", 0, 0.2981, 0.324], ["P", "4h", 0, 0.2071, 0.5], ["P", "4i", 0, 0, 0.2197]]}}, "notes_on_the_results": {"notes": ["Through its 6 P, Y1 shares edges with 6 Y and 8 Rh, and corners with 12 Y (Y–P–Y 137 to 146°) and 4 Rh. Through its 6 P, Y2 shares faces with 3 Y, edges with 4 Y and 6 Rh, and corners with 6 Y (Y–P–Y 137 to 146°) and 8 Rh. Through its 4 P, Rh shares edges with 5 Y and 3 Rh, and corners with 5 Y and 10 Rh (Rh–P–Rh 105 to 154°).", "No lower state came from starting with parallel spins."]}, "run_times": {"relaxation_and_ground_state": ["The learned potential PET-MAD, first guess at the structure, which DFT may not use (11 atoms): 9 s on 4 vCPUs (AMD EPYC).", "r²SCAN single point, 5 runs (11 atoms): from 9 s (192 k-points, light settings) to 18 s (540 k-points) on 4 vCPUs (AMD EPYC), summing to 68 s.", "r²SCAN relaxation (11 atoms, 240 k-points, 6 steps): 10 s on 16 vCPUs (AMD EPYC).", "r²SCAN single point with band energies (11 atoms, 240 k-points, bands at 210 k-points): 12 s on 16 vCPUs (AMD EPYC).", "Together these used 11 vCPU-minutes."]}}